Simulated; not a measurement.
{"material": "amorphous Ge₇S₈₅Te₈", "family": "selector and phase-change alloys", "design": {"base": "S", "second": "Te", "second_percent": 8, "third": "Ge", "third_percent": 7, "fourth": null, "fourth_percent": 0}, "nominal_atomic_percent": {"Ge": 7.0, "S": 85.0, "Te": 8.0}, "method": "One cell of this glass, which learned potentials quenched from the melt and DFT then relaxed. One cell's values scatter about the glass's. The melts were cooled under a load, which was chosen to bring six trial glasses near their measured densities. So fast a quench leaves more disorder than a real glass has, and the composition may really crystallise or unmix. VASP then calculated the cells in r²SCAN+rVV10 at one k-point, without spin. A cell counts as relaxed if no force is over 0.15 eV/Å. A learned potential proposes how the ions follow a strain or a field, and directions in which it slides are pinned. That can leave one cell's modulus a fifth too high. The moduli are Voigt's averages, an upper bound. Neighbours are counted within 0.4 Å of the sum of their covalent radii but not across four-membered rings, and their means are over the atoms. The mean bond length averages each kind of bond's median. The formation energy is from the elements' crystals and molecules, whose runs had their own cutoff and k-meshes, with no correction. The electrons' responses are plain r²SCAN's. The spectrum is of independent electrons on a finer mesh, with the empty bands raised by HSE06's shift. Tauc's line is fitted where α is 100,000 to 400,000 per cm. The index is at 1550 nm, from that spectrum alone. The index leaves out the defects' absorption, below the Tauc gap or under 0.25 eV in r²SCAN. A nearly gapless cell's index can be a fifth from the others'.", "check_against_measurements": {"summary": "Against measurements on chalcogenide films and glasses, this method's mean error, and its root-mean-square error in a change, were: density 3% low and 4% (32 cases, and 1 with no value); Young's modulus 14% low and 20% (32 cases); index 7% high and 11% (18 cases); dielectric constant κ 4% high and 24% (8 cases, and 2 with no value); Tauc gap 22% low and 29% (27 cases). Over amorphous materials of all sorts, they were 1% high and 2% for 50 bond lengths, and 1% high and 13% for 53 coordination numbers. Between like materials the Tauc gap did no better than predicting no change. There were too few cases to judge dielectric constant κ. No formation energy or thermal conductivity was compared.", "properties": {"density": {"bar": "met", "least_change_taken_as_resolved": "10%"}, "Young's modulus": {"bar": "missed, with an error in a change of 20%, against a bar of 13% and 44% for predicting no change", "least_change_taken_as_resolved": "22%"}, "refractive index": {"bar": "missed, with an error in a change of 11%, against a bar of 3.5% and 22% for predicting no change", "least_change_taken_as_resolved": "13%"}, "mean bond length": {"bar": "missed, with an error in a change of 2.7% among films, against a bar of 2% and 22% for predicting no change", "least_change_taken_as_resolved": "4%"}, "mean coordination number": {"bar": "missed, with an error in a change of 13% (15% among films), against a bar of 10% and 69% for predicting no change", "least_change_taken_as_resolved": "17%"}}, "failed": {"Tauc gap, between like materials": "an error in a change of 29%, against a bar of 9% and 24% for predicting no change"}}, "atoms_in_the_cell": {"Ge": 7, "S": 85, "Te": 8}, "density_g_per_cm3": 2.602, "youngs_modulus_gpa": 13.71, "mean_coordination": 2.14, "mean_bond_length_angstrom": 2.174, "formation_energy_ev_per_atom": 0.026, "bulk_modulus_gpa": 10.735, "shear_modulus_gpa": 5.326, "failures": [], "structure_from_the_learned_potential": {"cubic_cell_side_angstrom": 13.944, "positions_angstrom": {"Ge": [[9.974, 5.463, 12.861], [4.703, 0.471, 6.816], [3.012, 12.074, 8.946], [4.328, 6.019, 10.222], [3.626, 8.158, 12.636], [9.55, 8.234, 5.668], [1.907, 11.414, 12.194]], "S": [[12.092, 1.221, 10.318], [2.362, 10.904, 4.383], [2.69, 13.644, 7.394], [5.474, 3.383, 5.39], [0.169, 3.796, 9.266], [9.251, 1.668, 7.856], [5.715, 8.084, 4.388], [2.552, 7.154, 10.973], [9.615, 0.885, 0.671], [7.034, 1.305, 2.315], [6.074, 7.368, 10.577], [6.216, 6.38, 7.555], [0.389, 1.744, 5.741], [6.155, 12.779, 6.28], [8.047, 4.475, 12.187], [2.193, 13.083, 10.752], [6.253, 0.803, 9.853], [0.887, 12.029, 3.615], [11.902, 6.943, 10.638], [4.065, 6.215, 1.364], [7.935, 2.903, 3.258], [1.175, 2.521, 0.374], [11.285, 13.646, 0.723], [10.161, 4.973, 5.949], [10.308, 7.478, 11.853], [9.01, 5.392, 9.147], [3.036, 3.041, 1.111], [12.329, 8.227, 0.612], [2.909, 8.253, 6.084], [1.356, 9.168, 5.145], [1.761, 4.78, 5.862], [1.38, 12.718, 13.937], [11.913, 0.312, 3.633], [13.23, 4.844, 1.594], [0.194, 5.838, 6.769], [9.844, 11.928, 8.037], [3.179, 2.859, 10.278], [12.919, 0.515, 11.999], [8.945, 8.731, 7.801], [7.508, 4.735, 8.065], [8.854, 9.794, 4.222], [7.677, 5.752, 1.115], [11.974, 10.052, 4.348], [7.253, 12.922, 12.579], [2.088, 10.057, 8.663], [11.82, 8.419, 5.622], [7.4, 2.678, 5.224], [5.264, 13.393, 12.901], [5.815, 9.115, 2.619], [4.126, 11.829, 1.881], [13.031, 5.884, 11.981], [5.756, 7.432, 12.617], [2.816, 7.764, 0.747], [3.898, 7.164, 4.643], [8.415, 13.789, 2.063], [12.781, 6.131, 3.174], [4.218, 1.783, 5.046], [0.602, 5.832, 8.74], [5.685, 1.92, 8.268], [7.427, 10.275, 0.326], [10.307, 11.13, 4.83], [9.484, 12.469, 9.956], [7.426, 10.919, 12.268], [10.745, 0.785, 5.167], [7.247, 4.03, 0.109], [2.977, 4.741, 2.265], [11.775, 4.271, 12.247], [0.719, 3.466, 4.697], [5.105, 11.263, 8.979], [5.135, 11.12, 6.919], [4.358, 5.653, 8.005], [0.267, 9.922, 11.823], [11.61, 12.99, 12.763], [10.674, 5.794, 7.667], [0.25, 1.514, 1.874], [9.736, 5.602, 1.161], [8.257, 10.644, 7.616], [3.862, 10.362, 12.368], [13.456, 7.842, 2.311], [5.669, 11.134, 3.098], [8.797, 6.257, 4.953], [4.453, 4.055, 11.343], [8.788, 8.803, 0.444], [1.244, 3.341, 10.908], [4.865, 13.518, 0.976]], "Te": [[12.157, 2.003, 6.87], [8.81, 0.968, 9.97], [12.144, 2.782, 2.52], [13.785, 10.139, 7.873], [0.284, 11.099, 1.428], [12.625, 10.97, 10.333], [10.847, 10.136, 0.844], [12.855, 13.635, 8.473]]}}, "structure_relaxed_by_dft": {"cubic_cell_side_angstrom": 13.95, "positions_angstrom": {"Ge": [[9.9, 5.387, 12.952], [4.726, 0.426, 6.806], [3.116, 12.031, 9.001], [4.376, 5.999, 10.172], [3.631, 8.159, 12.57], [9.541, 8.284, 5.638], [1.984, 11.476, 12.237]], "S": [[12.1, 1.21, 10.324], [2.418, 11.048, 4.429], [2.737, 13.574, 7.417], [5.489, 3.331, 5.38], [0.123, 3.833, 9.267], [9.185, 1.516, 7.919], [5.714, 8.046, 4.351], [2.572, 7.145, 10.885], [9.56, 0.744, 0.493], [7.095, 1.208, 2.313], [6.124, 7.339, 10.551], [6.256, 6.244, 7.533], [0.445, 1.803, 5.793], [6.191, 12.754, 6.29], [7.962, 4.439, 12.233], [2.263, 13.112, 10.754], [6.191, 0.649, 9.853], [0.886, 12.077, 3.637], [11.807, 6.896, 10.7], [4.065, 6.327, 1.345], [7.961, 2.842, 3.255], [1.217, 2.613, 0.429], [11.398, 13.846, 0.676], [10.144, 5.006, 5.98], [10.233, 7.42, 11.952], [9.016, 5.364, 9.189], [3.068, 3.104, 1.173], [12.467, 8.349, 0.588], [2.933, 8.318, 6.101], [1.434, 9.317, 5.178], [1.631, 4.911, 5.823], [1.478, 12.791, 0.029], [11.994, 0.217, 3.638], [12.746, 4.953, 1.514], [0.071, 5.913, 6.804], [9.925, 11.875, 8.016], [3.162, 2.923, 10.17], [13.052, 0.567, 11.972], [8.838, 8.744, 7.752], [7.554, 4.618, 8.113], [8.818, 9.807, 4.161], [7.553, 5.782, 1.133], [11.925, 10.072, 4.263], [7.206, 12.952, 12.594], [2.12, 10.038, 8.759], [11.786, 8.58, 5.707], [7.412, 2.643, 5.212], [5.195, 13.379, 12.94], [5.82, 9.067, 2.591], [4.14, 11.854, 1.97], [12.94, 5.806, 11.992], [5.751, 7.393, 12.587], [2.776, 7.81, 0.666], [3.873, 7.183, 4.65], [8.471, 13.721, 2.033], [12.635, 6.239, 3.17], [4.229, 1.732, 5.027], [0.554, 5.869, 8.748], [5.696, 1.832, 8.306], [7.457, 10.322, 0.32], [10.289, 11.195, 4.657], [9.611, 12.333, 9.959], [7.413, 10.965, 12.258], [10.815, 0.725, 5.138], [7.101, 4.07, 0.143], [3.031, 4.847, 2.278], [11.69, 4.186, 12.284], [0.652, 3.528, 4.708], [5.207, 11.178, 8.982], [5.181, 11.081, 6.928], [4.386, 5.564, 7.959], [0.337, 9.976, 11.901], [11.883, 12.999, 12.816], [10.658, 5.802, 7.706], [0.277, 1.612, 1.916], [9.622, 5.576, 1.239], [8.284, 10.691, 7.52], [3.92, 10.368, 12.347], [13.498, 7.868, 2.318], [5.691, 11.084, 3.106], [8.781, 6.277, 4.981], [4.444, 4.027, 11.303], [8.785, 8.843, 0.463], [1.226, 3.396, 10.872], [4.894, 13.512, 1.01]], "Te": [[12.2, 1.893, 6.891], [8.768, 0.79, 10.007], [12.055, 2.791, 2.449], [13.855, 10.26, 7.948], [0.333, 11.167, 1.424], [12.694, 11.035, 10.438], [10.883, 10.161, 0.792], [12.942, 13.593, 8.535]]}}, "run_times": ["melt and quench on a learned NEP in LAMMPS, and an anneal on PET-MAD-S 1.6, 6 runs (100 atoms): 1,304 to 2,465 s each on 4 vCPUs (AMD EPYC).", "r²SCAN+rVV10 relaxation in VASP, 6 runs (100 atoms): 439 to 5,824 s each on 16 vCPUs (AMD EPYC, Intel Xeon).", "r²SCAN response to a field in VASP, 4 runs (100 atoms): 1,676 to 4,595 s each on 16 vCPUs (AMD EPYC, Intel Xeon).", "r²SCAN+rVV10 force constants in VASP, 3 runs (100 atoms): 639 to 868 s each on 16 vCPUs (AMD EPYC).", "r²SCAN+rVV10 elastic constants in VASP, 6 runs (100 atoms): 1,144 to 2,323 s each on 16 vCPUs (AMD EPYC, Intel Xeon).", "HSE06 levels in VASP, 4 runs (100 atoms): 177 to 220 s each on 16 vCPUs (AMD EPYC, Intel Xeon).", "r²SCAN optical spectrum in VASP, 4 runs (100 atoms): 387 to 641 s each on 16 vCPUs (AMD EPYC, Intel Xeon).", "r²SCAN+rVV10 force constants in VASP, with no result: 244 s on 16 vCPUs (Intel Xeon)."]}